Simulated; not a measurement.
{"formula": "ThNCl", "space_group": "P4/nmm", "property": "band gap under pressure", "method": {"name": "r²SCAN, from cells of slightly less and more volume with the shape and atoms relaxed, at 0 K", "program": "dft", "known_error": "In our tests of r²SCAN on nine mostly stiff crystals without moments, the gap's dE/d ln V was on average 1.0 eV from the measured one and its dE/dP 7 meV per GPa, though a soft crystal's error per GPa can be many times that."}, "notes": ["The slopes leave out spin–orbit coupling, which can change them.", "The remaining notes are on the crystal's structure and ground state.", "The gap in r²SCAN is typically 20 to 30% too narrow, by our tests."], "structure": {"origin_choice": 2, "cell": {"a": 4.089, "c": 7.01}, "sites": [["Th", "2c", 0.25, 0.25, 0.1646], ["N", "2a", 0.75, 0.25, 0], ["Cl", "2c", 0.25, 0.25, 0.6227]], "relaxed_in": "r²SCAN", "starting_structure": "a calculated one from the Materials Project"}, "values": {"gap_slope_with_pressure_meV_per_GPa": -48.3, "gap_slope_with_log_volume_eV": 4.12, "least_direct_gap_slope_with_log_volume_eV": 3.79, "hydrostatic_bulk_modulus_GPa": 85.2}, "ground_state": {"method": "r²SCAN", "program": "dft", "energy_above_hull_meV_per_atom": 0, "band_gap_eV": 2.82, "band_gap_with_spin_orbit_eV": 2.82, "magnetic_order": "none"}, "notes_on_the_results": {"notes": ["With 2% less and more volume (steps of 0.02 in ln V), and the shape and atoms relaxed, the pressure changes by +1.84 and −1.57 GPa, which is a bulk modulus of 85.2 GPa. Each 1% of volume changes a by 0.20% and c by 0.60%.", "The r²SCAN gap changes by −84 meV when squeezed and by +81 meV when stretched, so dE/d ln V is 4.12 eV and dE/dP is −48.3 meV per GPa.", "The least direct gap changes by −77 meV when squeezed and by +74 meV when stretched, so its dE/d ln V is 3.79 eV and its dE/dP is −44.5 meV per GPa."]}, "run_times": {"this_property": ["r²SCAN relaxation in a fixed cell, 7 runs (6 atoms, 384 k-points): from 12 s (3 steps) to 23 s (4 steps) on 4 vCPUs (AMD EPYC), summing to 1.9 min.", "r²SCAN single point with band energies, 3 runs (6 atoms, 72 k-points, bands at 44 k-points): 6 to 8 s each on 4 vCPUs (AMD EPYC), summing to 22 s.", "Together these used 9.3 vCPU-minutes."]}}